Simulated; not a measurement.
{"formula": "YMo2SbO9", "space_group": "C2/c", "property": "point defect", "of": {"defect": "Zr on Y's site", "site": ["Y", "4e", 0, 0.6714, 0.25]}, "method": {"name": "r²SCAN supercell at one k-point, searched from several starting structures in PBEsol, corrected for its size, and set against HSE06's band edges", "program": "VASP 6.6.1, with our DFT code for the band edges and the permittivity, and pydefect 0.10.1 for the correction"}, "notes": ["Only the nearest neighbours are listed, so longer bonds may be left out. In such a compound of Mo, HSE06's gap may be too wide as well as too narrow, and the levels' depths err with it. The edges' error also passes into the formation energies of charged states, and of those with a shallow or localised carrier.", "The remaining notes are on the crystal's structure and ground state.", "In a wide-gap oxide of Ti, V, Nb, Ta, Mo or W, the gap in r²SCAN is typically 0 to 15% below the measured edge of absorption, by our tests."], "caution": "Some of these results are doubtful; see the notes after them.", "structure": {"cell": {"a": 12.914, "b": 14.119, "c": 10.712, "beta": 123.86}, "sites": [["Y", "4e", 0, 0.1258, 0.25], ["Y", "4e", 0, 0.6714, 0.25], ["Mo", "8f", 0.1533, 0.1067, 0.0267], ["Mo", "8f", 0.2464, 0.1879, 0.6957], ["Sb", "8f", 0.135, 0.4822, 0.5343], ["O", "8f", 0.0182, 0.4416, 0.6011], ["O", "8f", 0.0806, 0.0147, 0.899], ["O", "8f", 0.0831, 0.2141, 0.9341], ["O", "8f", 0.1176, 0.263, 0.2729], ["O", "8f", 0.1343, 0.0883, 0.176], ["O", "8f", 0.1402, 0.1648, 0.5046], ["O", "8f", 0.1791, 0.269, 0.7549], ["O", "8f", 0.1876, 0.4085, 0.9231], ["O", "8f", 0.2133, 0.4232, 0.2013]], "relaxed_in": "r²SCAN", "starting_structure": "a calculated one from the Materials Project"}, "values": {"host_band_gap_eV": 4.23, "stable_charges": [1, 0], "further_charges_may_be_stable": true, "transition_levels": [{"charges": "+1/0", "above_valence_band_eV": 3.0, "below_conduction_band_eV": 1.23, "kind": "electron localised at the defect"}], "formation_energy_with_fermi_level_at_valence_band_top_eV": {"+1": -1.94, "0": 1.06}, "formation_energy_with_fermi_level_in_mid_gap_eV": 0.17, "growth_for_these_energies": {"favours_the_defect": "most", "chemical_potentials_from_elements_at_0_K_eV": {"Zr": -7.05, "Y": -7.45}, "in_equilibrium_with": ["solid MoSb₂O₆ from the Materials Project", "solid ZrO₂ from the Materials Project", "solid Mo₁₀Sb₂O₃₁ from the Materials Project", "solid YMo₁₆O₄₄ (structure by analogy)"]}, "unpaired_electrons": {"+1": 0, "0": 1}, "capture_of_a_carrier": {"charge_before": 0, "captures": "hole", "zero_phonon_line_eV": 3.0, "relaxation_energy_eV": 1.01, "mean_phonon_energy_meV": 77, "huang_rhys_factor": 13.1, "classical_barrier_to_nonradiative_capture_eV": 0.97, "emission_peak_if_radiative_eV": 1.99, "emission_width_at_300_K_eV": 0.69}}, "ground_state": {"method": "r²SCAN", "program": "our DFT code", "energy_above_hull_meV_per_atom": 0, "magnetic_order": "none"}, "notes_on_the_results": {"notes": ["Charges from +1 to −1 were calculated, in a supercell of 52 atoms whose images lie 9.6 Å apart. There, at one mean-value k-point, away from Γ, VASP relaxed 13 defect structures with PBEsol, and then, with r²SCAN, the best at each charge that the defect held. A relaxation stops, often at its first step in the second functional, once it is predicted to gain under 4 meV more in the first or 8 meV in the second, and that gain is counted. One that runs out of steps may have up to 50 meV left. The size correction (after Kumagai and Oba) uses a static permittivity of 9.2 to 13.6 by axis. Of two sites it is on the one that is lowest at a charge of +1, by 0.18 eV in PBEsol. Its other charges were started only there, and on another site its levels may differ.", "Aligned by the mean electrostatic potential, HSE06's valence-band top lies 0.44 eV below r²SCAN's, and its conduction-band bottom 0.36 eV above r²SCAN's, whose gap is 3.43 eV with the supercell's settings. These values leave out spin–orbit coupling, which hardly changes the ground state's gap. Unless it is said below, a deep level stays put while those edges move, so its depth changes by that edge's shift.", "At the level (+1/0) the electron is localised on a single Mo (one with 5 O neighbours). Its energy is taken from the orbital that it fills, in the distorted cell with that orbital empty, since r²SCAN would spread it out, and moves with the conduction-band bottom from r²SCAN to HSE06. It isn't known whether the defect can turn negative, since no starting structure put a second electron into the first one's distortion.", "At a charge of +1, it has 8 O at 2.15 to 2.34 Å, where Y had 8 O at 2.30 to 2.43 Å. At a charge of 0 the defect has the localised electron. 66% of its orbital is on one Mo, with 12% on one O nearby. The Mo's 5 bonds to O, of 1.72 to 2.75 Å, change by between −0.01 and +0.09 Å. Another bond of 2.14 Å, between one O and one Sb, lengthens by 0.21 Å.", "At a charge of 0 the defect can capture a hole from the valence-band top, which frees 3.00 eV. The atoms then move, by 3.1 amu^½ Å in mass-weighted distance, and give 1.01 eV to phonons, so the emission peaks at 1.99 eV. Of that relaxation, 0.32 eV is the correction for the cell's size, mostly for the ions' polarisation beyond it. The motion and its forces are only those within the cell. By the forces that set off that motion, the phonons' mean energy is 77 meV, and so the Huang–Rhys factor is 13. That makes the band 0.66 eV wide at half its height in the cold, and 0.69 eV at 300 K. The two states' parabolas cross 0.97 eV up, which is the classical barrier to capture without light. Any error in HSE06's gap passes into these energies. Stiff modes rule the phonons' mean energy, so the Huang–Rhys factor is a lower bound. The hole is taken from its band's edge, though by this method it first traps itself in this crystal, by 0.73 eV, which would lower the zero-phonon line by as much. In our tests in GaN, this method's emission peaks were 0.15 to 0.9 eV too low.", "Where Zr has a partly filled d or f shell, its levels are less sure, since r²SCAN misplaces such a shell. At a charge of −1 the extra electrons spread widely from each of the search's usual starting structures that settled in PBEsol, whose conduction band lies too low. So four distorted starting structures were relaxed again at a k-point where that band lies 0.09 eV higher. None gave a settled structure with those electrons localised in the gap. A DX centre isn't ruled out.", "By this method an electron also traps itself in the perfect crystal, by 0.73 eV, so no more than the rest of its depth binds it to the defect.", "O₂ is taken as no richer than at 1000 K and 1 bar, and all else is at 0 K. With the Fermi level less than 1.94 eV above the valence-band top its energy is below zero, so it would form until it had pushed the Fermi level back."], "on_the_method": {"known_error": "Twenty donors' levels were 0.15 eV from measured ones on average, but the seven deeper than 0.1 eV were 0.4 off and the worst 1.4; formation energies were 0.5 eV off for Schottky and Frenkel pairs, nearly all in halides, and a like calculation of neutral oxygen vacancies was 0.8 eV off."}}, "run_times": {"this_property": ["Our DFT code, r²SCAN single point (52 atoms, 18 k-points): 14 s on 16 vCPUs (AMD EPYC).", "Our DFT code, HSE06 single point with band energies (52 atoms, 8 k-points, bands at 2 k-points): 4.5 min on 32 vCPUs (AMD EPYC).", "Our DFT code, r²SCAN single point with band energies (52 atoms, 3×3×3 k-mesh, bands at 4 k-points): 19 s on 16 vCPUs (AMD EPYC).", "Our DFT code, r²SCAN DFPT Γ-point phonons, permittivity and Born charges with their ground state (52 atoms, 18 k-points, further k-points of its own for the field's response): 5.3 min on 16 vCPUs (AMD EPYC).", "pydefect, finite-size charge corrections, 20 runs: 2 s each on 4 vCPUs (Intel Xeon), summing to 40 s.", "Its runs, timed or not, include those on the perfect crystal, and any on an element, but not those behind its hull of competing phases."]}}